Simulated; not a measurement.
{"formula": "U3Ni3Sn4", "space_group": "I-43d", "property": "relaxed structure and formation energy", "method": {"name": "r²SCAN", "program": "dft", "known_error": "On compounds of Pa to Cm in our tests, with or without rVV10, it missed over 50 measured formation enthalpies by 0.07 to 0.08 eV per atom and 147 volumes by 2.2% on average. Its competing phases and elements may have used any of our builds. Put on one zero, their energies agreed within 0.13 meV per atom in nine of ten, but about one magnetic run in fifty ended in another state."}, "notes": ["A learned potential took the relaxation's first steps, and DFT finished it. No distortion of lower symmetry was looked for, except any that an order of spins or orbitals brings, so the crystal may be unstable against one.", "The values with spin–orbit coupling rest on a further run, with no atom moved and the spins started along c. All the others leave it out. With Pa to Cm we haven't tested the coupling's effect on the formation energy against measurement, and it can differ much between functionals and between programs.", "The hull is built from a list of measured and predicted phases of these elements, in the same method. Most of those were relaxed by a learned potential and then loosely by DFT, which in a few left the potential's cell as it was.", "In our tests the cohesive energies of 22 transition metals missed by 0.4 eV per atom on average, and a compound carries its elements' errors in proportion.", "In our tests the cohesive energies of Th to Cm missed by up to 1 eV per atom.", "The states at the Fermi level are averaged over about 0.1 eV.", "Our list of phases has no other structure of this formula, so none was compared.", "r²SCAN puts grey tin, the reference for Sn, about 0.1 eV per atom too far below white tin, the metal (against the real difference in Mehl et al., arXiv:2010.07168). So a metal's formation energy can be about 0.1 eV too high for each Sn atom, as our fit to measured intermetallics also finds, with a wide scatter. That changes its energy above the hull only where elemental Sn is a competing phase.", "A partly filled 5f shell has several states in r²SCAN, and a calculation can end in one that is up to 0.1 eV per atom above the lowest, with another gap and another ranking of the magnetic orders. In our tests, r²SCAN's volumes for metals with moments on uranium ran from 4% too small to 7% too large.", "The moments on uranium are the spins alone, without the orbital moment, which opposes the spin and is usually as large or larger. The real moments on uranium, and their order, may be quite different, and in many such metals they vanish.", "Uranium has no stable isotope, so this crystal is radioactive.", "DFT can miss strong correlation in the 5f bands of uranium, so the real states at the Fermi level may be quite different.", "r²SCAN can give a metal moments that are too large, or that the real one lacks, and can choose the wrong order."], "caution": "Some of these results are doubtful; see the notes after them.", "structure": {"cell": {"a": 9.439}, "sites": [["U", "12a", 0.375, 0, 0.25], ["Ni", "12b", 0.875, 0, 0.25], ["Sn", "16c", 0.08, 0.08, 0.08]], "relaxed_in": "r²SCAN", "before_relaxation": {"source": "a measured one from the Crystallography Open Database", "space_group": "I-43d", "cell": {"a": 9.351}, "sites": [["U", "12a", 0.375, 0, 0.25], ["Ni", "12b", 0.875, 0, 0.25], ["Sn", "16c", 0.082, 0.082, 0.082]]}}, "values": {"formation_energy_eV_per_atom": -0.357, "energy_above_hull_meV_per_atom": 0, "cohesive_energy_eV_per_atom": 4.7, "band_gap_eV": 0.0, "states_at_fermi_level_per_eV_per_atom": 0.95, "unenhanced_sommerfeld_coefficient_mJ_per_K2_per_mol_of_atoms": 2.25, "density_g_per_cm3": 10.78, "volume_Å3_per_atom": 21.03, "magnetic_order": "antiferromagnetic", "kind_of_order_is_decided_in_this_method": true, "net_moment_μB_per_formula_unit": 0.0, "formation_energy_with_spin_orbit_eV_per_atom": -0.372, "band_gap_with_spin_orbit_eV": 0.0, "states_at_fermi_level_with_spin_orbit_per_eV_per_atom": 1.05, "dimensions_of_bonding": 3, "is_polar": false, "nearest_neighbours_Å": {"Ni–Sn": 2.62, "U–Ni": 2.89}, "neighbours": {"U": "4 Ni at 2.89 Å and 8 Sn (4 at 3.23 and 4 at 3.30 Å)", "Ni": "4 Sn at 2.62 Å and 4 U at 2.89 Å", "Sn": "3 Ni at 2.62 Å and 6 U (3 at 3.23 and 3 at 3.30 Å)"}, "shortest_distances_of_other_pairs_Å": {"Sn–Sn": 3.55}, "lowest_mixture_of_other_formulas": [{"formula": "UNiSn", "space_group": "F-43m", "share_of_atoms": 0.643, "formation_energy_eV_per_atom": -0.366, "structure_is_from": "the Materials Project"}, {"formula": "UNi2Sn2", "space_group": "P4/nmm", "share_of_atoms": 0.214, "formation_energy_eV_per_atom": -0.311, "structure_is_by_analogy": true}, {"formula": "U3Sn7", "space_group": "Cmmm", "share_of_atoms": 0.143, "formation_energy_eV_per_atom": -0.289, "structure_is_by_analogy": true}], "energy_above_that_mixture_meV_per_atom": -13}, "measured": ["Measured at an unlisted temperature: a = 9.351 Å (Yethiraj et al., Journal of Magnetism and Magnetic Materials 79, 355, 1989; COD 1523123). The relaxed volume is 2.9% larger. In the measured cell, the relaxed fractional coordinates put every atom within 0.04 Å of its measured place.", "Measurements find no magnetic order, down to 0.2 K, by susceptibility, heat capacity and resistivity, on a single crystal (Maurya et al., arXiv:1802.09160, 2018).", "The measured Sommerfeld coefficient is 390 mJ/K² per mole of formula units, below 0.4 K, from the heat capacity, on a single crystal (Shlyk et al., arXiv:cond-mat/0003214, 2000).", "Measured: Sommerfeld coefficient 27.6 mJ/(K²·mol of atoms) (Y3Au3Sb4 type, per mole of U).", "Measured: Sommerfeld coefficient 27.6 mJ/(K²·mol of atoms) (Y3Au3Sb4 type, polycrystal).", "Measured: band gap 0 eV (Y3Au3Sb4 type, a metal, no gap).", "Measured: volume 20.44 Å³/atom (diffraction)."], "notes_on_the_results": {"notes": ["The formation energy is relative to α-U, ferromagnetic fcc Ni and grey Sn.", "The relaxed crystal is itself among the listed phases, one from the Materials Project, and the Materials Project or the COD lists a sample in its space group.", "In its magnetic order, a distortion strains the crystal by up to 0.4% and shifts atoms by up to 0.01 Å, which is averaged out in the structure that is given."]}, "run_times": {"relaxation_and_ground_state": ["r²SCAN single point, 4 runs (20 atoms, spin-polarised): from 1.9 min (3×3×3 k-mesh) to 3.8 min (128 k-points, light settings) on 4 vCPUs (AMD EPYC), summing to 13 min.", "r²SCAN single point, 5 runs (spin-polarised): from 2.1 min (20 atoms, 6×6×6 k-mesh) to 7.7 min (40 atoms, 54 k-points, light settings) on 16 vCPUs (AMD EPYC), summing to 21 min.", "r²SCAN relaxation, 4 runs (spin-polarised): from 6.1 min (20 atoms, 5×5×5 k-mesh, 7 steps) to 75 min (40 atoms, 48 k-points, 6 steps) on 16 vCPUs (AMD EPYC), summing to 1.9 h.", "r²SCAN single point (20 atoms, 5×5×5 k-mesh, light settings): 29 s on 4 vCPUs (AMD EPYC).", "r²SCAN single point, 8 runs (spin-polarised): from 24 s (20 atoms, 5×5×5 k-mesh, light settings) to 10 min (40 atoms, 108 k-points) on 16 vCPUs (AMD EPYC), summing to 22 min.", "r²SCAN single point with band energies (20 atoms, 6×6×6 k-mesh, bands at 150 k-points, spin-polarised): 2.8 min on 16 vCPUs (AMD EPYC).", "r²SCAN single point with density of states (20 atoms, 45 k-points, 360-point k-mesh for the density of states, spin-polarised): 98 s on 16 vCPUs (AMD EPYC).", "r²SCAN+SOC single point with density of states (20 atoms, 45 k-points, 360-point k-mesh for the density of states): 4.0 min on 16 vCPUs (AMD EPYC).", "Together these used 45 vCPU-hours."]}}